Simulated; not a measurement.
{"formula": "CaGeO3", "space_group": "I4_1/a", "property": "point defect", "of": {"defect": "interstitial Ge"}, "method": {"name": "HSE06 supercell at one k-point, with the atoms held where r²SCAN left them after a search in PBEsol, and corrected for its size", "program": "VASP 6.6.1, with our DFT code for the band gap and the permittivities, and pydefect 0.10.1 for the correction"}, "notes": ["Charges from +4 to 0 were calculated, in a supercell of 80 atoms whose images lie 10.8 Å apart. There, at one mean-value k-point, away from Γ, VASP relaxed 19 defect structures with PBEsol, and then, with r²SCAN, the best at each charge that the defect held. A relaxation stops, often at its first step in the second functional, once it is predicted to gain under 4 meV more in the first or 8 meV in the second, and that gain is counted. One that runs out of steps may have up to 50 meV left. The size correction (after Kumagai and Oba) uses a static permittivity of 10.0 to 10.4 by axis.", "Only its likeliest places were calculated, so a lower one may have been missed. Only the nearest neighbours are listed, so longer bonds may be left out.", "The remaining notes are on the crystal's structure and ground state.", "The measured crystal that matches it was made under high pressure, and may be only metastable at normal pressure.", "The gap in r²SCAN is typically 20 to 30% too narrow, by our tests."], "caution": "Some of these results are doubtful; see the notes after them.", "structure": {"origin_choice": 2, "cell": {"a": 12.519, "c": 12.363}, "sites": [["Ca", "8c", 0, 0, 0], ["Ca", "8e", 0, 0.25, 0.373], ["Ca", "16f", 0.1244, 0.0034, 0.2473], ["Ge", "4a", 0, 0.25, 0.125], ["Ge", "4b", 0, 0.25, 0.625], ["Ge", "8d", 0, 0, 0.5], ["Ge", "16f", 0.1266, 0.0148, 0.7429], ["O", "16f", 0.0305, 0.0666, 0.8292], ["O", "16f", 0.0406, 0.1468, 0.5346], ["O", "16f", 0.0423, 0.4569, 0.3606], ["O", "16f", 0.0677, 0.3332, 0.0331], ["O", "16f", 0.1391, 0.4739, 0.5563], ["O", "16f", 0.1717, 0.0384, 0.0503]], "relaxed_in": "r²SCAN", "starting_structure": "a measured one from the Crystallography Open Database"}, "values": {"host_band_gap_eV": 4.58, "stable_charges": [4, 2, 0], "further_charges_may_be_stable": true, "transition_levels": [{"charges": "+4/+2", "above_valence_band_eV": 2.38, "below_conduction_band_eV": 2.2}, {"charges": "+2/0", "above_valence_band_eV": 3.73, "below_conduction_band_eV": 0.84}]}, "ground_state": {"method": "r²SCAN", "program": "our DFT code", "energy_above_hull_meV_per_atom": 0, "magnetic_order": "none"}, "notes_on_the_results": {"notes": ["VASP then ran HSE06 on five of the defect's structures and on the perfect cell, with the atoms held. Those are the states that were stable in r²SCAN or might become so, and the hybrid hasn't tested any other charge. The valence-band top is the perfect cell's highest level, moved by r²SCAN's step from its k-point to the true top, and the gap of 4.6 eV is HSE06's by our DFT code.", "As the Fermi level rises through the gap, the defect's charge goes from +4 to +2, then 0. (+4/+2) lies 2.38 eV above the valence-band top and 2.20 eV below the conduction-band bottom. It takes more than one electron at once (negative U), and there the charge +3 lies 0.44 eV higher. (+2/0) lies 3.73 eV above the valence-band top and 0.84 eV below the conduction-band bottom. It takes more than one electron at once (negative U), and there the charge +1 lies 0.50 eV higher. No negative state was found to be stable in the gap.", "Counting from the valence-band top, the study from r²SCAN's energies, in the same gap, has (+4/+2) at 2.30 eV; (+2/0) at 3.70 eV.", "At a charge of +2, it has 3 O at 1.76 to 2.13 Å, and one Ge atom has moved 1.4 Å away from it. At a charge of 0, it has 2 O at 1.80 to 1.86 Å, and one Ge atom has moved 1.0 Å away from it. At a charge of +4, it has 4 O at 1.70 to 1.86 Å, and one Ge atom has moved 1.3 Å away from it.", "No run was made at a negative charge, since the search stops where PBEsol shows no level of the defect's own for more electrons, so such a state isn't ruled out.", "HSE06 often makes so wide a gap too narrow, by a few tenths of an eV or, in the widest, by over 2 eV, so levels may lie further from one edge or both than is given, and one just inside the true gap may be missed."], "on_the_method": {"known_error": "This sort of defect wasn't checked systematically, but donors' levels deeper than 0.1 eV were 0.3 eV from measured ones on average, and anion vacancies' 0.5 eV."}}, "run_times": {"this_property": ["Our DFT code, r²SCAN single point (80 atoms, 16 k-points): 16 s on 16 vCPUs (AMD EPYC).", "Our DFT code, HSE06 single point (80 atoms, 4 k-points): 3.2 min on 32 vCPUs (AMD EPYC).", "Our DFT code, r²SCAN single point with band energies (80 atoms, 3×3×3 k-mesh, bands at 4 k-points): 24 s on 16 vCPUs (AMD EPYC).", "Our DFT code, r²SCAN DFPT Γ-point phonons, permittivity and Born charges with their ground state (80 atoms, 16 k-points, further k-points of its own for the field's response): 5.7 min on 16 vCPUs (AMD EPYC).", "pydefect, finite-size charge corrections, 22 runs: 2 to 3 s each on 4 vCPUs, summing to 47 s.", "Its runs, timed or not, include those on the perfect crystal, and the semilocal search for the defect's structures."]}}